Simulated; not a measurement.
{"formula": "CaLaAg", "space_group": "I4mm", "property": "magnetic ground state among collinear orders", "method": {"name": "r²SCAN", "program": "dft", "known_error": "On metals with no moment on V to Ni or in an f shell in our tests, it told rightly whether a magnet has a net moment or is an antiferromagnet in 4 of 7, gave moments to 7 of 18 that have no magnetic order, and made weak magnets' moments several times too large. Its competing phases and elements may have used any of our builds. Put on one zero, their energies agreed within 0.13 meV per atom in nine of ten, but about one magnetic run in fifty ended in another state."}, "notes": ["The moments are spins alone, and a site's is that within a sphere whose radius is about 0.4 of its atom's shortest bond."], "caution": "Some of these results are doubtful; see the notes after them.", "values": {"magnetic_order": "antiferromagnetic", "kind_of_order_is_decided_in_this_method": true, "net_moment_μB_per_formula_unit": 0.0, "site_moments_μB": {"Ca": [0.04, -0.04], "La": [0.13, -0.13]}, "list_of_orders": [{"order": "the ground state's order (spins opposed in none of the La–La pairs at 3.72 Å and all at 7.34 Å)", "energy_meV_per_magnetic_atom": -3.0}, {"order": "spins opposed in half of the La–La pairs at 3.72 Å and half at 7.34 Å", "energy_meV_per_magnetic_atom": -1.8}, {"order": "parallel spins", "energy_meV_per_magnetic_atom": 0}]}, "structure": {"cell": {"a": 3.708, "c": 13.804}, "sites": [["Ca", "2a", 0, 0, 0], ["La", "2a", 0, 0, 0.2705], ["Ag", "2a", 0, 0, 0.632]], "relaxed_in": "r²SCAN", "starting_structure": "a calculated one from the Alexandria database"}, "ground_state": {"method": "r²SCAN", "program": "dft", "energy_above_hull_meV_per_atom": null}, "notes_on_the_results": {"notes": ["By their coarse meshes of k-points, the list's energies can be several meV off.", "Spins are parallel out to 5.24 Å, and opposed in all of the La–La pairs at 7.38 Å and in none at 7.42 Å. Each spin is spread over several atoms or lies between them. The spin density's absolute value adds up to 0.61 μB per formula unit, and the moments within atomic spheres, without their signs, to 0.18. The state that counts as parallel spins has a net moment of 0.59 μB per formula unit. DFT often gives a metal weak moments that the real one lacks, so this one's may not be real.", "This is the lowest state found from 11 collinear starts. The list's distances and energies, per La, are from rougher runs with fewer k-points, on the structure relaxed from parallel spins. With the two compared states relaxed and with the full k-points, this state lies 4.3 meV per La below parallel spins. Most of the moment lies outside the spheres of the atoms that count as magnetic, so these energies aren't couplings between those atoms' spins. The list leaves out the starts that lost their opposed spins, or that were compared only on other k-points."]}}